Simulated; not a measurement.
{"material": "amorphous Zr₅₉Al₂₄Hf₁₇ oxynitride with 15% N", "family": "amorphous high-κ oxides", "design": {"base": "Zr", "second": "Hf", "second_percent": 17, "third": "Al", "third_percent": 24, "fourth": null, "fourth_percent": 0, "nitrogen": 15}, "nominal_atomic_percent": {"Al": 8.73, "Hf": 6.18, "N": 9.54, "O": 54.08, "Zr": 21.46}, "method": "One cell of this glass, which learned potentials quenched from the melt and DFT then relaxed. One cell's values scatter about the glass's. Springs kept the hot anions from pairing. So fast a quench leaves more disorder than a real glass has, and the composition may really crystallise or unmix. VASP then calculated the cells in r²SCAN+rVV10 at one k-point, without spin. A cell counts as relaxed if no force is over 0.15 eV/Å. A learned potential proposes how the ions follow a strain or a field, and directions in which it slides are pinned. That can leave one cell's modulus a fifth too high. The moduli are Voigt's averages, an upper bound. Neighbours are counted within 1.32 times the cation's usual distance to its three nearest anions, and their means are over the cations. The mean bond length averages each kind of bond's median. The formation energy is from the elements' crystals and molecules, whose runs had their own cutoff and k-meshes, with no correction. The electrons' responses are plain r²SCAN's. The spectrum is of independent electrons on a finer mesh, with the empty bands raised by HSE06's shift. Tauc's line is fitted where α is 30,000 to 200,000 per cm, and no gap is given where it ends well below the cells' lowest transitions. The index is at 633 nm, from ε∞ in a finite field, with that spectrum's dispersion.", "check_against_measurements": {"summary": "Against measurements on dense films and bulk glasses of oxides and oxynitrides, this method's mean error, and its root-mean-square error in a change, were: density 1% low and 5% (45 cases); Young's modulus 18% low and 21% (29 cases); index 1% high and 3% (34 cases); dielectric constant κ 3% low and 37% (76 cases); Tauc gap 13% low and 23% (31 cases, and 1 with no value). Over amorphous materials of all sorts, they were 1% high and 2% for 50 bond lengths, and 1% high and 13% for 53 coordination numbers. No formation energy or thermal conductivity was compared.", "properties": {"density": {"bar": "met", "least_change_taken_as_resolved": "12%"}, "Young's modulus": {"bar": "missed, with an error in a change of 21% (23% among films), against a bar of 11% and 64% for predicting no change", "least_change_taken_as_resolved": "26%"}, "refractive index": {"bar": "missed, with an error in a change of 4.1% among films, against a bar of 3.5% and 19% for predicting no change", "least_change_taken_as_resolved": "7%"}, "dielectric constant κ": {"bar": "missed, with an error in a change of 37% (45% among films), against a bar of 15% and 90% for predicting no change", "least_change_taken_as_resolved": "57%"}, "Tauc gap": {"bar": "missed, with an error in a change of 23%, against a bar of 9% and 39% for predicting no change", "least_change_taken_as_resolved": "26%"}, "mean bond length": {"bar": "missed, with an error in a change of 2.7% among films, against a bar of 2% and 22% for predicting no change", "least_change_taken_as_resolved": "4%"}, "mean coordination number": {"bar": "missed, with an error in a change of 13% (15% among films), against a bar of 10% and 69% for predicting no change", "least_change_taken_as_resolved": "17%"}}}, "known_limit": "In the comparison with measurements, five of nine films with much La or Zr had a calculated κ of 1.6 to 1.8 times the measured one, though two of LaLuO₃ had a third too little. So a rise in κ that comes from adding either may not be real.", "atoms_in_the_cell": {"Al": 9, "Hf": 6, "N": 9, "O": 54, "Zr": 21}, "density_g_per_cm3": 5.672, "youngs_modulus_gpa": 148.713, "mean_coordination": 5.806, "mean_bond_length_angstrom": 2.077, "formation_energy_ev_per_atom": -3.257, "bulk_modulus_gpa": 141.742, "shear_modulus_gpa": 56.112, "failures": [], "structure_from_the_learned_potential": {"cubic_cell_side_angstrom": 10.73, "positions_angstrom": {"Al": [[9.703, 6.75, 1.414], [2.58, 6.505, 7.165], [8.1, 8.41, 2.596], [5.374, 7.518, 1.785], [10.44, 6.355, 8.831], [7.523, 5.436, 2.44], [9.752, 3.336, 9.405], [9.956, 3.091, 6.53], [2.53, 7.584, 4.473]], "Hf": [[5.965, 0.212, 2.655], [8.031, 2.517, 1.692], [3.557, 2.189, 3.293], [8.807, 0.104, 4.681], [4.487, 0.822, 9.716], [2.436, 9.722, 8.216]], "N": [[8.434, 3.999, 3.218], [6.207, 2.256, 6.564], [6.575, 0.385, 9.036], [3.751, 0.439, 7.885], [4.673, 0.344, 4.193], [6.779, 4.372, 8.125], [7.343, 9.582, 3.756], [4.176, 3.223, 4.97], [6.21, 5.054, 5.479]], "O": [[5.033, 1.967, 1.905], [0.789, 3.357, 7.456], [3.026, 2.363, 10.557], [9.544, 7.086, 7.428], [1.346, 5.826, 8.338], [9.339, 5.01, 9.043], [3.993, 7.549, 0.643], [5.631, 8.86, 9.284], [9.244, 2.359, 8.056], [5.049, 10.412, 0.757], [2.926, 5.287, 5.802], [0.53, 8.911, 8.611], [1.542, 8.402, 0.986], [6.662, 4.003, 1.295], [5.417, 5.553, 10.612], [2.356, 0.582, 2.237], [8.247, 3.005, 10.317], [0.274, 5.703, 2.119], [1.514, 7.451, 5.945], [3.3, 7.943, 8.056], [2.804, 5.004, 0.034], [7.356, 1.578, 3.561], [0.604, 3.212, 10.112], [0.284, 3.612, 5.011], [6.907, 7.772, 6.214], [3.302, 3.069, 7.583], [8.614, 9.195, 9.533], [8.944, 1.918, 5.595], [2.31, 1.495, 5.018], [5.885, 6.189, 2.808], [2.829, 10.195, 10.205], [0.174, 0.296, 0.21], [1.671, 3.016, 2.609], [8.361, 5.801, 0.83], [10.642, 6.914, 10.521], [8.584, 6.796, 3.04], [3.963, 5.559, 8.151], [2.226, 9.044, 3.549], [4.002, 4.178, 2.528], [5.446, 2.7, 9.747], [10.369, 0.816, 3.618], [1.352, 10.127, 6.427], [4.212, 7.409, 5.05], [7.611, 0.553, 1.227], [2.748, 6.433, 3.115], [10.045, 2.636, 1.575], [4.822, 8.879, 2.779], [10.275, 9.293, 4.674], [8.78, 9.937, 6.652], [6.872, 8.247, 1.239], [9.499, 8.575, 1.502], [8.794, 4.398, 6.142], [6.919, 6.83, 8.746], [5.817, 10.066, 6.465]], "Zr": [[10.504, 9.157, 10.516], [4.579, 1.104, 6.106], [2.177, 3.962, 9.027], [2.04, 6.444, 1.235], [1.18, 1.846, 0.915], [7.194, 2.201, 8.405], [7.445, 3.24, 4.977], [4.616, 3.734, 0.664], [5.653, 8.862, 4.887], [4.468, 5.286, 4.208], [4.833, 7.053, 9.35], [3.157, 9.55, 1.508], [2.139, 3.371, 5.862], [10.527, 8.7, 6.581], [5.086, 4.106, 6.996], [10.551, 3.925, 3.087], [7.673, 5.892, 6.939], [7.17, 9.145, 7.751], [7.307, 4.967, 10.052], [1.229, 10.604, 4.322], [7.045, 9.887, 10.614]]}}, "structure_relaxed_by_dft": {"cubic_cell_side_angstrom": 10.73, "positions_angstrom": {"Al": [[9.695, 6.75, 1.397], [2.566, 6.501, 7.177], [8.127, 8.422, 2.608], [5.385, 7.535, 1.795], [10.422, 6.35, 8.822], [7.52, 5.441, 2.426], [9.759, 3.325, 9.428], [9.957, 3.097, 6.542], [2.52, 7.59, 4.473]], "Hf": [[5.958, 0.194, 2.64], [8.025, 2.508, 1.699], [3.569, 2.192, 3.273], [8.804, 0.117, 4.693], [4.483, 0.832, 9.725], [2.438, 9.716, 8.211]], "N": [[8.434, 4.0, 3.216], [6.187, 2.285, 6.561], [6.571, 0.39, 9.044], [3.758, 0.43, 7.893], [4.664, 0.344, 4.189], [6.767, 4.372, 8.124], [7.35, 9.584, 3.768], [4.178, 3.239, 4.953], [6.2, 5.051, 5.482]], "O": [[5.069, 1.968, 1.911], [0.791, 3.372, 7.455], [3.045, 2.363, 10.554], [9.537, 7.097, 7.43], [1.327, 5.831, 8.341], [9.336, 4.994, 9.046], [4.007, 7.547, 0.658], [5.65, 8.86, 9.302], [9.269, 2.35, 8.074], [5.036, 10.415, 0.749], [2.961, 5.275, 5.846], [0.532, 8.911, 8.6], [1.559, 8.376, 0.966], [6.666, 4.006, 1.299], [5.42, 5.551, 10.605], [2.356, 0.586, 2.241], [8.253, 2.992, 10.328], [0.263, 5.693, 2.088], [1.511, 7.438, 5.947], [3.319, 7.935, 8.038], [2.801, 4.999, 0.041], [7.369, 1.569, 3.571], [0.619, 3.21, 10.111], [0.274, 3.597, 5.02], [6.909, 7.773, 6.19], [3.302, 3.037, 7.568], [8.618, 9.2, 9.525], [8.93, 1.915, 5.631], [2.341, 1.493, 5.02], [5.888, 6.192, 2.804], [2.825, 10.201, 10.192], [0.176, 0.295, 0.223], [1.673, 3.027, 2.607], [8.331, 5.835, 0.81], [10.603, 6.931, 10.499], [8.594, 6.794, 3.027], [3.907, 5.526, 8.206], [2.22, 9.039, 3.539], [4.009, 4.174, 2.515], [5.482, 2.704, 9.747], [10.376, 0.861, 3.641], [1.362, 10.123, 6.418], [4.2, 7.414, 5.05], [7.61, 0.548, 1.235], [2.729, 6.406, 3.146], [10.041, 2.638, 1.574], [4.82, 8.89, 2.787], [10.279, 9.315, 4.664], [8.778, 9.934, 6.653], [6.878, 8.286, 1.27], [9.515, 8.579, 1.502], [8.789, 4.393, 6.15], [6.902, 6.84, 8.705], [5.819, 10.071, 6.468]], "Zr": [[10.51, 9.153, 10.505], [4.568, 1.109, 6.113], [2.187, 3.972, 9.016], [2.046, 6.42, 1.252], [1.174, 1.85, 0.914], [7.21, 2.183, 8.38], [7.447, 3.237, 4.973], [4.627, 3.735, 0.656], [5.647, 8.867, 4.885], [4.457, 5.287, 4.203], [4.826, 7.055, 9.358], [3.149, 9.549, 1.498], [2.132, 3.364, 5.853], [10.523, 8.71, 6.575], [5.067, 4.124, 7.01], [10.553, 3.924, 3.088], [7.667, 5.898, 6.928], [7.17, 9.12, 7.751], [7.301, 4.935, 10.054], [1.238, 10.618, 4.312], [7.06, 9.894, 10.612]]}}, "run_times": ["melt and quench on the learned potential PET-MAD-S 1.6 (with VASP's single points, to correct its pressure), 6 runs (99 atoms): 6,213 to 9,658 s each on 4 vCPUs (AMD EPYC).", "r²SCAN+rVV10 relaxation in VASP, 6 runs (99 atoms): 241 to 771 s each on 16 vCPUs (AMD EPYC, Intel Xeon).", "r²SCAN response to a field in VASP, 4 runs (99 atoms): 1,409 to 2,778 s each on 16 vCPUs (AMD EPYC).", "r²SCAN+rVV10 force constants in VASP, 4 runs (99 atoms): 400 to 608 s each on 16 vCPUs (AMD EPYC, Intel Xeon).", "r²SCAN+rVV10 elastic constants in VASP, 6 runs (99 atoms): 679 to 1,085 s each on 16 vCPUs (AMD EPYC, Intel Xeon).", "HSE06 levels in VASP, 4 runs (99 atoms): 200 to 397 s each on 16 vCPUs (AMD EPYC, Intel Xeon).", "r²SCAN optical spectrum in VASP, 4 runs (99 atoms): 545 to 1,210 s each on 16 vCPUs (AMD EPYC, Intel Xeon)."]}